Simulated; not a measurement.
{"formula": "TiO2", "space_group": "I4/mmm", "property": "relaxed structure and formation energy", "method": {"name": "r²SCAN", "program": "dft", "known_error": "On oxides and halides in our tests, it missed measured formation enthalpies by 0.07 eV per atom and volumes by 1% on average. Its competing phases and elements may have used any of our builds. Put on one zero, their energies agreed within 0.13 meV per atom in nine of ten, but about one magnetic run in fifty ended in another state."}, "notes": ["A learned potential took the relaxation's first steps, and DFT finished it. No distortion of lower symmetry was looked for, except any that an order of spins or orbitals brings, so the crystal may be unstable against one.", "The hull is built from a list of measured and predicted phases of these elements, in the same method. Most of those were relaxed by a learned potential and then loosely by DFT, which in a few left the potential's cell as it was.", "In our tests the cohesive energies of 22 transition metals missed by 0.4 eV per atom on average, and a compound carries its elements' errors in proportion.", "A label such as O1 counts that element's sites, in the structure's order.", "The formation energy is relative to ω-Ti (lower in r²SCAN than its usual form) and O₂ molecules.", "The gap in r²SCAN is typically 20 to 30% too narrow, by our tests."], "structure": {"cell": {"a": 8.698, "c": 3.762}, "sites": [["Ti", "8i", 0.2911, 0, 0], ["O", "8h", 0.1601, 0.1601, 0], ["O", "8j", 0.1512, 0.5, 0]], "relaxed_in": "r²SCAN", "before_relaxation": {"source": "a calculated one from the Alexandria database", "space_group": "I4/m", "cell": {"a": 8.813, "c": 3.778}, "sites": [["Ti", "8h", 0.0115, 0.2905, 0], ["O", "8h", 0.1521, 0.4933, 0], ["O", "8h", 0.1562, 0.838, 0]]}}, "values": {"formation_energy_eV_per_atom": -3.282, "energy_above_hull_meV_per_atom": 44, "cohesive_energy_eV_per_atom": 6.74, "band_gap_eV": 2.09, "gap_is_direct": false, "least_direct_gap_eV": 2.79, "density_g_per_cm3": 3.73, "volume_Å3_per_atom": 11.86, "magnetic_order": "none", "dimensions_of_bonding": 3, "is_polar": false, "nearest_neighbours_Å": {"Ti–O": 1.8}, "neighbours": {"Ti": "6 O (2 at 1.80, 2 at 1.95 and 2 at 2.24 Å) [TiO₆ octahedron, uneven bonds, angles 72 to 101°]", "O1": "2 Ti at 1.80 Å (169° apart)", "O2": "4 Ti (2 at 1.95 and 2 at 2.24 Å, the nearest two 150° apart)"}, "shortest_distances_of_other_pairs_Å": {"Ti–Ti": 3.18}, "lowest_mixture_of_other_formulas": [{"formula": "Ti9O17", "space_group": "P-1", "share_of_atoms": 0.963, "formation_energy_eV_per_atom": -3.296, "structure_is_from": "the Materials Project"}, {"formula": "O2", "space_group": "C2/m", "share_of_atoms": 0.037, "formation_energy_eV_per_atom": -0.028, "structure_is_from": "the Materials Project"}], "energy_above_that_mixture_meV_per_atom": -107}, "measured": ["Measured on TiO2 (phase not stated): band gap 3.1 eV (298 K).", "Measured on TiO2 (TiO2(B)): band gap 3.0 eV (n-type).", "Measured on TiO2 (anatase, I41/amd): band gap 3.2 eV.", "Measured on TiO2 (phase not stated): cohesive energy 1913 kJ/mol, or 6.609 eV per atom (enthalpy of atomisation at 298.15 K).", "Measured on TiO2 (phase not stated): cohesive energy 6.6193 eV per atom (atomization enthalpy from thermochemical formation enthalpies).", "Measured on TiO2 (phase not stated): cohesive energy 435 kcal/mol.", "Measured on TiO2 (rutile, P42/mnm): density 4.25 g/cm³ (from X-ray cell).", "Measured on TiO2 (rutile, P42/mnm): density 4.245 g/cm³.", "Measured on TiO2 (phase not stated): density 4.25 g/cm³ (theoretical density).", "Measured on TiO2 (phase not stated): formation enthalpy -944 kJ/mol (298 K).", "Measured on TiO2 (rutile, P42/mnm): formation enthalpy -944.6 kJ/mol (298.15 K).", "Measured on TiO2 (anatase, I41/amd): smallest direct gap 3.5 eV.", "Measured on TiO2 (anatase, I41/amd): smallest direct gap 3.98 eV (experiment quoted from earlier work).", "Measured on TiO2 (P42/mnm): volume 10.41 Å³/atom (diffraction).", "Measured on TiO2 (P42/mnm): volume 10.38 Å³/atom (diffraction)."], "notes_on_the_results": {"notes": ["The crystal's relaxation began in space group I4/m with 12 atoms in the primitive cell, and ended within 0.03 Å of the higher symmetry of space group I4/mmm.", "Through its 6 O, Ti shares edges with 5 Ti, and corners with 4 Ti (Ti–O–Ti 150 to 169°).", "The crystal lies 44 meV per atom above another structure of this formula, a measured one (COD 7206075) in space group I4_1/amd. That structure has a formation energy of −3.326 eV per atom and 11.4 Å³ per atom, and is listed with 6 atoms in its primitive cell. On its own mesh of k-points, that structure's gap is 2.5 eV in r²SCAN.", "Another structure of this formula, a measured one (COD 9001681) in space group P4_2/mnm, lies 30 meV per atom below the crystal.", "This formula's usual form at room temperature is the measured one in space group P4_2/mnm, though that isn't the lowest in this calculation.", "No moments survive from a start with parallel spins.", "The band gap is indirect, from the zone-boundary point k = (1, 0, 0) to Γ. The least direct gap lies at Γ. Here k is in the reciprocal axes of the conventional cell."]}, "run_times": {"relaxation_and_ground_state": ["The learned potential PET-MAD, first guess at the structure, which DFT may not use (12 atoms): 13 s on 4 vCPUs (AMD EPYC).", "r²SCAN single point (12 atoms, 81 k-points, spin-polarised): 11 s on 4 vCPUs (Intel Xeon).", "r²SCAN relaxation, 2 runs (12 atoms, 81 k-points): 12 s (7 steps) and 29 s (13 steps) on 4 vCPUs (Intel Xeon).", "r²SCAN relaxation (12 atoms, 320 k-points, 2 steps): 5 s on 16 vCPUs (Intel Xeon).", "r²SCAN single point with band energies, 3 runs (12 atoms, 81 k-points): from 6 s (bands at 22 k-points) to 10 s (bands at 79 k-points) on 4 vCPUs, summing to 25 s.", "Together these used 7.3 vCPU-minutes."]}}